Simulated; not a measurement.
{"formula": "ZnSe2O5", "space_group": "Pbcn", "property": "point defect", "of": {"defect": "interstitial Li"}, "method": {"name": "r²SCAN supercell at one k-point, searched from several starting structures in PBEsol, corrected for its size, and set against HSE06's band edges", "program": "VASP 6.6.1, with our DFT code for the band edges and the permittivity, and pydefect 0.10.1 for the correction"}, "notes": ["Charges from +1 to −3 were calculated, in a supercell of 128 atoms whose images lie 12.5 Å apart. There, at one mean-value k-point, away from Γ, VASP relaxed eleven defect structures with PBEsol, and then, with r²SCAN, the best at each charge that the defect held. A relaxation stops, often at its first step in the second functional, once it is predicted to gain under 4 meV more in the first or 8 meV in the second, and that gain is counted. One that runs out of steps may have up to 50 meV left. The size correction (after Kumagai and Oba) uses a static permittivity of 9.5 to 15.0 by axis.", "Only its likeliest places were calculated, so a lower one may have been missed. Only the nearest neighbours are listed, so longer bonds may be left out. HSE06 often makes so wide a gap too narrow, by a few tenths of an eV or, in the widest, by over 2 eV, so levels may lie further from one edge or both than is given, and one just inside the true gap may be missed. The edges' error also passes into the formation energies of charged states, and of those with a shallow or localised carrier.", "The remaining notes are on the crystal's structure and ground state.", "The gap in r²SCAN is typically 20 to 30% too narrow, by our tests."], "caution": "Some of these results are doubtful; see the notes after them.", "values": {"host_band_gap_eV": 4.41, "stable_charges": [1], "further_charges_may_be_stable": true, "transition_levels": [], "formation_energy_with_fermi_level_at_valence_band_top_eV": {"+1": -0.73}, "formation_energy_with_fermi_level_in_mid_gap_eV": 1.47, "growth_for_these_energies": {"chemical_potentials_from_elements_at_0_K_eV": {"Li": -3.47}, "in_equilibrium_with": ["elemental Se", "solid ZnSeO₃ from the Materials Project", "solid Li₂Se₂O₅ (structure by analogy)"]}}, "structure": {"cell": {"a": 6.801, "b": 10.436, "c": 6.055}, "sites": [["Zn", "4c", 0, 0.0597, 0.25], ["Se", "8d", 0.1319, 0.3453, 0.0296], ["O", "4c", 0, 0.4309, 0.25], ["O", "8d", 0.1579, 0.0668, 0.5448], ["O", "8d", 0.1951, 0.2097, 0.1569]], "relaxed_in": "r²SCAN", "starting_structure": "a calculated one from the Materials Project"}, "ground_state": {"method": "r²SCAN", "program": "our DFT code", "energy_above_hull_meV_per_atom": 0, "magnetic_order": "none"}, "notes_on_the_results": {"notes": ["Aligned by the mean electrostatic potential, HSE06's valence-band top lies 0.54 eV below r²SCAN's, and its conduction-band bottom 0.36 eV above r²SCAN's, whose gap is 3.50 eV with the supercell's settings. Unless it is said below, a deep level stays put while those edges move, so its depth changes by that edge's shift.", "At a charge of +1, it has 4 O at 1.86 to 2.10 Å. At a charge of −3, it has 4 O at 1.84 to 2.10 Å, and 2 Se atoms have moved 1.0 to 1.1 Å away from it.", "At a charge of −1 it or the atoms near it can rearrange, but the best such structure that was found misses being stable by 0.38 eV where it comes nearest: it has 4 O at 1.83 to 2.04 Å, and one O atom has moved 1.3 Å off its site.", "By these energies the crystal can't form from O₂ at 1000 K and 1 bar (−1.10 eV for O), so the growth that needs the least of that gas is taken, whether or not it is the best. From its element at 0 K, whatever else that would form, it costs 3.47 eV less.", "The following capture's numbers are only for information, and aren't settled, since the energy of one of its two charges isn't. At a charge of −3 the defect can capture a hole from the valence-band top, which frees 2.76 eV. The atoms then move, by 4.6 amu^½ Å in mass-weighted distance, and give 0.81 eV to phonons, so the emission peaks at 1.95 eV. Of that relaxation, 0.18 eV is the correction for the cell's size, mostly for the ions' polarisation beyond it. The motion and its forces are only those within the cell. By the forces that set off that motion, the phonons' mean energy is 45 meV, and so the Huang–Rhys factor is 18. That makes the band 0.45 eV wide at half its height in the cold, and 0.54 eV at 300 K. The two states' parabolas cross 1.2 eV up, which is the classical barrier to capture without light. Any error in HSE06's gap passes into these energies. This capture is at the level (−2/−3), 2.76 eV above the valence-band top and 1.64 eV below the conduction-band bottom. That isn't among the levels above, since the state at a charge of −2 misses being stable by 0.05 eV where it comes nearest. In that state, with one unpaired electron and 51% of the atoms' spin on one Se, it has 4 O at 1.86 to 2.09 Å, and one Se atom has moved 1.1 Å away from it.", "At a charge of −3 the defect has more electrons than its kind usually holds. The extra electrons may be trapped on the host's atoms beside it, and no run shows whether they would be lower if trapped far away.", "A charge more negative than 0 would be unusual for this defect, and isn't counted. Whether a charge more negative than +1 is stable isn't known, since that turns on an energy that this method can't give.", "These numbers aren't settled, and are only for information. With the Fermi level at the valence-band top, the formation energy came out at 2.15 eV at a charge of 0, 5.27 eV at −1, 7.75 eV at −2 and 10.51 eV at −3. Counted from the valence-band top, the runs put the level (+1/−3) at 2.81 eV.", "With the Fermi level less than 0.73 eV above the valence-band top its energy is below zero, so it would form until it had pushed the Fermi level back."], "on_the_method": {"known_error": "This sort of defect wasn't checked systematically, but donors' levels deeper than 0.1 eV were 0.4 eV from measured ones on average, and anion vacancies' 0.6 eV; formation energies were 0.5 eV off for Schottky and Frenkel pairs, nearly all in halides, and a like calculation of neutral oxygen vacancies was 0.8 eV off."}}, "run_times": {"this_property": ["Our DFT code, r²SCAN single point (32 atoms, 24 k-points): 18 s on 4 vCPUs (AMD EPYC).", "Our DFT code, HSE06 single point with band energies (32 atoms, 18 k-points, bands at 1 k-point): 2.3 min on 16 vCPUs (AMD EPYC).", "Our DFT code, r²SCAN single point with band energies (32 atoms, 75 k-points, bands at 4 k-points): 12 s on 16 vCPUs (AMD EPYC).", "Our DFT code, r²SCAN DFPT Γ-point phonons, permittivity and Born charges with their ground state (32 atoms, 24 k-points, further k-points of its own for the field's response): 1.7 min on 16 vCPUs (AMD EPYC).", "pydefect, finite-size charge corrections, 15 runs: 2 to 3 s each on 4 vCPUs (AMD EPYC), summing to 44 s.", "Its runs, timed or not, include those on the perfect crystal, and any on an element, but not those behind its hull of competing phases."]}}